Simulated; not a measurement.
{"material": "amorphous Zr₆₂Ba₃₈ oxide", "nominal_atomic_percent": {"Ba": 14.5, "O": 61.83, "Zr": 23.66}, "how_its_cells_were_made": "The learned potential PET-MAD-S 1.6 cooled 6 melts of about 101 atoms (starting temperature 4200 to 4400 K) at 92 to 97 K/ps, with its pressure corrected to DFT's, to 45% of their starting temperature, and then to 300 K in a few ps. VASP, in r²SCAN+rVV10 without spin, then relaxed each glass's atoms and volume at 0 K. Springs kept the hot anions from pairing. So fast a quench leaves more disorder than a real glass has, and the composition may really crystallise or unmix.", "cell": "Number 5 of 6. One cell's values scatter about the glass's.", "atoms_in_the_cell": {"Ba": 15, "O": 63, "Zr": 24}, "structure": {"method": "A learned potential's quench, last relaxed in r²SCAN+rVV10 by our DFT code.", "cubic_cell_side_angstrom": 11.942, "positions_angstrom": {"Ba": [[9.6, 5.44, 6.0], [6.41, 1.83, 6.94], [11.86, 10.1, 8.39], [3.8, 11.41, 9.41], [0.49, 5.85, 10.72], [6.63, 1.77, 11.32], [7.24, 8.56, 2.54], [6.9, 9.7, 6.75], [5.06, 5.29, 5.57], [0.99, 7.34, 5.57], [6.82, 9.4, 10.51], [1.53, 4.81, 2.66], [0.46, 1.86, 9.11], [11.19, 9.84, 3.67], [3.38, 4.28, 8.5]], "O": [[4.06, 2.91, 6.22], [2.45, 6.78, 0.65], [10.98, 0.71, 0.27], [8.09, 1.93, 9.0], [4.06, 5.32, 3.3], [4.28, 4.58, 11.84], [3.05, 6.6, 6.66], [7.53, 11.71, 2.26], [2.26, 0.42, 7.28], [8.5, 9.89, 4.39], [8.56, 5.05, 3.59], [9.53, 5.66, 8.8], [6.13, 6.62, 10.55], [9.07, 9.79, 8.78], [6.37, 3.15, 2.49], [11.13, 8.18, 10.24], [10.47, 3.22, 2.81], [8.44, 11.82, 10.97], [1.73, 3.64, 10.55], [5.07, 9.72, 2.8], [2.45, 9.39, 7.82], [8.55, 0.07, 6.43], [8.81, 1.94, 1.13], [6.66, 11.58, 8.54], [4.91, 8.56, 0.26], [7.84, 7.44, 7.75], [6.11, 6.05, 1.19], [10.91, 7.66, 7.26], [4.19, 0.16, 2.27], [8.87, 4.43, 0.99], [8.96, 7.04, 1.37], [2.45, 0.92, 0.35], [0.69, 9.99, 5.7], [5.31, 11.32, 11.53], [11.48, 4.75, 0.87], [10.07, 0.14, 3.02], [2.4, 10.05, 0.62], [10.53, 3.25, 10.5], [0.89, 0.01, 2.55], [8.93, 9.75, 0.85], [5.22, 6.18, 7.96], [10.49, 0.46, 8.15], [4.22, 2.14, 10.11], [6.29, 0.09, 4.91], [0.6, 2.42, 1.6], [5.13, 9.06, 8.61], [8.68, 7.38, 10.81], [2.96, 0.24, 4.63], [1.62, 2.47, 3.99], [10.11, 3.23, 7.33], [11.62, 1.21, 5.32], [11.52, 7.26, 1.19], [8.66, 2.04, 4.63], [4.24, 9.96, 5.59], [7.36, 4.35, 7.53], [3.45, 2.99, 1.75], [1.07, 11.49, 10.25], [11.28, 6.01, 3.89], [11.71, 9.79, 0.76], [1.43, 3.24, 7.18], [1.45, 8.38, 3.18], [7.63, 4.49, 10.36], [3.18, 6.82, 9.88]], "Zr": [[2.3, 2.05, 5.93], [3.1, 2.78, 11.59], [2.52, 1.27, 2.48], [8.6, 11.82, 8.93], [4.72, 11.22, 4.07], [4.34, 6.72, 11.59], [6.99, 5.91, 8.73], [10.22, 5.65, 2.25], [10.67, 2.89, 0.58], [3.74, 7.77, 8.18], [9.12, 3.66, 9.1], [8.2, 11.83, 4.15], [4.35, 10.41, 0.99], [0.8, 11.54, 0.23], [10.17, 8.35, 0.12], [9.14, 11.82, 0.97], [1.37, 8.36, 1.32], [4.99, 4.43, 1.9], [9.67, 7.72, 8.76], [10.01, 1.46, 6.42], [2.43, 10.67, 6.18], [11.6, 1.55, 3.3], [8.34, 3.19, 2.89], [7.74, 5.87, 11.91]]}}, "density": {"method": "The volume that VASP's r²SCAN+rVV10 gave after the learned potential's quench.", "known_error": "It was 4% from the measured density (root mean square) in 45 oxide glasses and dense films.", "g_per_cm3": 5.13}, "thermal_conductivity": {"method": "Calculated by the harmonic theory of Allen and Feldman, in r²SCAN+rVV10 without spin, by our plane-wave PAW DFT code. That relaxed the cell's atoms again at its volume, to 0.003 eV/Å, and found its force constants by perturbation theory, at 500 eV and Γ. They were interpolated to 4×4×4 wavevectors, with the long-ranged forces of the Born charges. A mode's diffusivity sums its couplings to the others by the heat flux, and we gave that sum's delta function a Gaussian's standard deviation of 0.89 meV, which is four spacings of the lower half of the modes. The modes have Bose–Einstein statistics, and the structure is frozen at every temperature. Anharmonicity, the long free paths of sound waves, any electrons' heat and a film's interfaces are left out.", "known_error": "It usually reads low, and it failed its check on films. For about 55 bulk oxide glasses at room temperature, it gave a median 0.8 of the measured value, and 0.65 to 1.1 for eight in ten. About a quarter of those were measured as diffusivities, which we multiplied by our own heat capacities. For 19 oxide and nitride films the median was 0.8 too, but that range was 0.5 to 1.6, and it predicted the changes between one laboratory's films no better than assuming none. In–Zn and In–Ga–Zn oxides read 0.45 to 0.75, and no oxide of Hf or Zr could be checked. Other temperatures are nearly unchecked, and the cold values can be much lower still, as Si₃N₄'s was at 100 K.", "at_300_k_w_per_m_k": 0.628, "along_x_y_and_z_at_300_k_w_per_m_k": [0.607, 0.664, 0.614], "by_temperature_w_per_m_k": {"100 K": 0.344, "150 K": 0.457, "200 K": 0.536, "250 K": 0.59, "300 K": 0.628, "400 K": 0.674, "500 K": 0.7, "600 K": 0.714}}, "dielectric_response": {"method": "Perturbation theory in r²SCAN+rVV10 by our DFT code, on a shifted 2×2×2 mesh, with the ions' part from the harmonic modes at Γ. One soft mode can dominate that part in a cell.", "known_error": "These weren't themselves checked against measurements. In 356 oxide cells both constants were a median 2% above those of a method in VASP, whose static constant erred by about 25% against measured oxides. That one was 1.6 to 1.8 times too high for five of nine films with much La or Zr, and only 0.4 to 0.6 of the four highest measured constants, those of Nb₂O₅, SrTa₂O₆, LaLuO₃ and a bismuth borate.", "electronic_dielectric_constant": 3.82, "static_dielectric_constant": 19.8, "mean_born_charges_e": {"Ba": 2.75, "O": -2.43, "Zr": 4.67}}, "run_times": ["r²SCAN+rVV10 relaxation, perturbation theory with a field and Allen–Feldman sums in our DFT code (102 atoms): 725 s on 16 vCPUs (AMD EPYC)."]}